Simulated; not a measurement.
{"formula": "Ca2NiGa3", "space_group": "P6_3/mmc", "property": "relaxed structure and formation energy", "method": {"name": "r²SCAN", "program": "dft", "known_error": "On alloys and other crystals with few anions or none in our tests, it missed measured formation enthalpies by 0.05 eV per atom and volumes by 1.5% on average. Its competing phases and elements may have used any of our builds. Put on one zero, their energies agreed within 0.13 meV per atom in nine of ten, but about one magnetic run in fifty ended in another state."}, "notes": ["A learned potential took the relaxation's first steps, and DFT finished it. No distortion of lower symmetry was looked for, except any that an order of spins or orbitals brings, so the crystal may be unstable against one.", "The hull is built from a list of measured and predicted phases of these elements, in the same method. Most of those were relaxed by a learned potential and then loosely by DFT, which in a few left the potential's cell as it was.", "In our tests the cohesive energies of 22 transition metals missed by 0.4 eV per atom on average, and a compound carries its elements' errors in proportion.", "The states at the Fermi level are averaged over about 0.1 eV.", "The formation energy is relative to fcc Ca, ferromagnetic fcc Ni and α-Ga."], "caution": "Some of these results are doubtful; see the notes after them.", "structure": {"cell": {"a": 5.541, "c": 8.399}, "sites": [["Ca", "4f", "1/3", "2/3", 0.0548], ["Ni", "2a", 0, 0, 0], ["Ga", "6h", 0.8408, 0.6816, 0.25]], "relaxed_in": "r²SCAN", "before_relaxation": {"source": "a calculated one from the Alexandria database", "space_group": "P6_3/mmc", "cell": {"a": 5.599, "c": 8.51}, "sites": [["Ca", "4f", "1/3", "2/3", 0.0547], ["Ni", "2a", 0, 0, 0], ["Ga", "6h", 0.8407, 0.6814, 0.25]]}}, "values": {"formation_energy_eV_per_atom": -0.499, "energy_above_hull_meV_per_atom": 50, "cohesive_energy_eV_per_atom": 3.39, "band_gap_eV": 0.0, "states_at_fermi_level_per_eV_per_atom": 0.36, "unenhanced_sommerfeld_coefficient_mJ_per_K2_per_mol_of_atoms": 0.84, "density_g_per_cm3": 5.17, "volume_Å3_per_atom": 18.61, "magnetic_order": "none", "dimensions_of_bonding": 3, "is_polar": false, "nearest_neighbours_Å": {"Ni–Ga": 2.6, "Ca–Ga": 3.06}, "neighbours": {"Ca": "9 Ga (3 at 3.06 and 6 at 3.22 Å), 3 Ni at 3.23 Å and 4 Ca (1 at 3.28 and 3 at 3.33 Å)", "Ni": "6 Ga at 2.60 Å and 6 Ca at 3.23 Å [icosahedron]", "Ga": "2 Ni at 2.60 Å, 4 Ga (2 at 2.65 and 2 at 2.89 Å) and 6 Ca (2 at 3.06 and 4 at 3.22 Å) [icosahedron]"}, "lowest_mixture_of_other_formulas": [{"formula": "Ca3Ga5", "space_group": "Cmcm", "share_of_atoms": 0.5, "formation_energy_eV_per_atom": -0.588, "structure_is_from": "the Materials Project"}, {"formula": "Ca3Ni4Ga4", "space_group": "I-43m", "share_of_atoms": 0.458, "formation_energy_eV_per_atom": -0.508, "structure_is_from": "the Materials Project"}, {"formula": "CaGa", "space_group": "Cmcm", "share_of_atoms": 0.042, "formation_energy_eV_per_atom": -0.534, "structure_is_from": "the Materials Project"}], "energy_above_that_mixture_meV_per_atom": 50}, "notes_on_the_results": {"notes": ["Another structure of this formula, one from Alexandria in space group Cm, lies 9 meV per atom below the crystal. That structure has a formation energy of −0.508 eV per atom and 19.9 Å³ per atom, and is listed with 6 atoms in its primitive cell. On its own mesh of k-points, that structure's gap is zero in r²SCAN.", "No lower state came from starting with parallel or opposed spins."]}, "run_times": {"relaxation_and_ground_state": ["The learned potential PET-OMat, first guess at the structure, which DFT may not use (12 atoms): 7 s on 4 vCPUs (Intel Xeon).", "r²SCAN single point, 9 runs (12 atoms): from 12 s (245 k-points, light settings) to 40 s (245 k-points, spin-polarised, light settings) on 4 vCPUs, summing to 3.7 min.", "r²SCAN single point, 3 runs (24 atoms, spin-polarised, light settings): from 14 s to 40 s (both of those: 120 k-points) on 16 vCPUs, summing to 69 s.", "r²SCAN relaxation, 2 runs (12 atoms): 6 s (245 k-points, 5 steps) and 7 s (486 k-points, 4 steps) on 16 vCPUs (AMD EPYC).", "r²SCAN single point with band energies (12 atoms, 245 k-points, bands at 95 k-points): 13 s on 16 vCPUs (Intel Xeon).", "Together these used 40 vCPU-minutes."]}}